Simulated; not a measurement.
{"series": "Ir in the voids of amorphous compounds that are half Ta", "what_changes": "the other half", "about": "These values are gathered from the members' own records, and the series may have further members that aren't given here. A pair of members is compared in the methods that have both. The methods disagree on it if two put it in opposite orders, each by more than any stated margin, and it's otherwise too close to tell if one is within that margin. Signs are counted likewise. A percentage is null where the mean size is within the margin. Agreement between methods doesn't show that they're right.", "quantities": [{"quantity": "the mean solution energy of an extra atom that was put into a void, against its element, in eV", "methods_and_checks": ["Plane-wave PAW DFT, on paths that a learned potential proposed, in cells of 100 to 120 atoms that learned potentials quenched. The other methods are single points on them, and PBEsol's and RPBE's are scaled to their own volumes. This missed its check. It rests on three loose measurements of Cu's activation energy, with a mark of 25% on average. The last probably includes the energy of solution, and our mean top over the element is 58% under it. We found no value that we could use for amorphous Ta–N, Ta–Si–N, Ti–Si–N, W–N or a carbide. In 32 scored cases in metallic glasses the same barrier was on average 53% off, and too low in all. So these single hops' barriers and rates shouldn't be taken for those of long-range diffusion. No solution energy was checked. Sites differ, so in nitrides and carbides a case's mean solution energy has a standard error of about 0.24 eV (34% of its typical size), and its mean barrier one of 0.23 eV (18%). In other hosts those are 0.16 eV (26%) and 0.18 eV (16%)."], "members": [{"member": "amorphous TaC", "note": "In 1 of 6 places it took a host atom's site. Its record has doubts on 4 of 6 places.", "r²SCAN": -0.74, "PBEsol": -1.1}, {"member": "amorphous TaN", "note": "Its record has doubts on 2 of 6 places.", "PBEsol": 0.53, "RPBE": 0.8}, {"member": "amorphous Ta₅₀N₃₂O₁₈", "note": "In 1 of 6 places it took a host atom's site. Its record has doubts on 2 of 6 places.", "r²SCAN": 0.5, "PBEsol": 0.7, "RPBE": 0.87}]}, {"quantity": "the mean barrier of the lowest single hop that was found from where it came to rest, in eV", "methods_and_checks": ["Plane-wave PAW DFT, on paths that a learned potential proposed, in cells of 100 to 120 atoms that learned potentials quenched. The other methods are single points on them, and PBEsol's and RPBE's are scaled to their own volumes. This missed its check. It rests on three loose measurements of Cu's activation energy, with a mark of 25% on average. The last probably includes the energy of solution, and our mean top over the element is 58% under it. We found no value that we could use for amorphous Ta–N, Ta–Si–N, Ti–Si–N, W–N or a carbide. In 32 scored cases in metallic glasses the same barrier was on average 53% off, and too low in all. So these single hops' barriers and rates shouldn't be taken for those of long-range diffusion. No solution energy was checked. Sites differ, so in nitrides and carbides a case's mean solution energy has a standard error of about 0.24 eV (34% of its typical size), and its mean barrier one of 0.23 eV (18%). In other hosts those are 0.16 eV (26%) and 0.18 eV (16%)."], "members": [{"member": "amorphous TaC", "note": "In 1 of 6 places it took a host atom's site. Its record has doubts on 4 of 6 places.", "r²SCAN": 1.94, "PBEsol": 1.99, "RPBE": 1.8}, {"member": "amorphous TaN", "note": "Its record has doubts on 2 of 6 places.", "r²SCAN": 1.82, "PBEsol": 1.8, "RPBE": 1.63}, {"member": "amorphous Ta₅₀N₃₂O₁₈", "note": "In 1 of 6 places it took a host atom's site. Its record has doubts on 2 of 6 places.", "r²SCAN": 1.87, "PBEsol": 1.83, "RPBE": 1.76}], "agreement": {"margin": 0.05, "all methods": {"on_each_member's_sign": {"agree": 3, "disagree": 0}, "on_each_pair's_order": {"agree": 1, "disagree": 0, "too_close_to_tell": 2}}, "PBEsol against r²SCAN": {"on_each_member's_sign": {"agree": 3, "disagree": 0}, "on_each_pair's_order": {"agree": 2, "disagree": 0, "too_close_to_tell": 1}, "mean_difference": -0.00333, "mean_absolute_difference_as_percent_of_the_mean_size": 2.0, "mean_absolute_difference_in_changes_between_members_as_percent_of_their_mean_size": 75.0}, "RPBE against r²SCAN": {"on_each_member's_sign": {"agree": 3, "disagree": 0}, "on_each_pair's_order": {"agree": 1, "disagree": 0, "too_close_to_tell": 2}, "mean_difference": -0.147, "mean_absolute_difference_as_percent_of_the_mean_size": 7.8, "mean_absolute_difference_in_changes_between_members_as_percent_of_their_mean_size": 66.7}}}, {"quantity": "the mean energy at that hop's top, against the guest's element, in eV", "methods_and_checks": ["Plane-wave PAW DFT, on paths that a learned potential proposed, in cells of 100 to 120 atoms that learned potentials quenched. The other methods are single points on them, and PBEsol's and RPBE's are scaled to their own volumes. This missed its check. It rests on three loose measurements of Cu's activation energy, with a mark of 25% on average. The last probably includes the energy of solution, and our mean top over the element is 58% under it. We found no value that we could use for amorphous Ta–N, Ta–Si–N, Ti–Si–N, W–N or a carbide. In 32 scored cases in metallic glasses the same barrier was on average 53% off, and too low in all. So these single hops' barriers and rates shouldn't be taken for those of long-range diffusion. No solution energy was checked. Sites differ, so in nitrides and carbides a case's mean solution energy has a standard error of about 0.24 eV (34% of its typical size), and its mean barrier one of 0.23 eV (18%). In other hosts those are 0.16 eV (26%) and 0.18 eV (16%)."], "members": [{"member": "amorphous TaC", "note": "In 1 of 6 places it took a host atom's site. Its record has doubts on 4 of 6 places.", "r²SCAN": 1.19, "PBEsol": 0.89, "RPBE": 1.12}, {"member": "amorphous TaN", "note": "Its record has doubts on 2 of 6 places.", "r²SCAN": 2.49, "PBEsol": 2.33, "RPBE": 2.43}, {"member": "amorphous Ta₅₀N₃₂O₁₈", "note": "In 1 of 6 places it took a host atom's site. Its record has doubts on 2 of 6 places.", "r²SCAN": 2.37, "PBEsol": 2.53, "RPBE": 2.62}], "agreement": {"margin": 0.05, "all methods": {"on_each_member's_sign": {"agree": 3, "disagree": 0}, "on_each_pair's_order": {"agree": 2, "disagree": 1}}, "PBEsol against r²SCAN": {"on_each_member's_sign": {"agree": 3, "disagree": 0}, "on_each_pair's_order": {"agree": 2, "disagree": 1}, "mean_difference": -0.1, "mean_absolute_difference_as_percent_of_the_mean_size": 10.2, "mean_absolute_difference_in_changes_between_members_as_percent_of_their_mean_size": 35.4}, "RPBE against r²SCAN": {"on_each_member's_sign": {"agree": 3, "disagree": 0}, "on_each_pair's_order": {"agree": 2, "disagree": 1}, "mean_difference": 0.04, "mean_absolute_difference_as_percent_of_the_mean_size": 6.3, "mean_absolute_difference_in_changes_between_members_as_percent_of_their_mean_size": 24.6}}}]}